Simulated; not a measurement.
{"formula": "V4O3F9", "space_group": "P1", "property": "band gap", "method": {"name": "HSE06, without phonons or spin–orbit coupling", "program": "dft", "known_error": "In our tests on seven magnetic oxides of Ti or V, HSE06's gap was 0.9 to 2.2 eV wider than the measured one."}, "notes": ["The least direct gap is taken within one spin.", "Excitations within a partly filled d shell can absorb light far below this gap.", "Coordinates of k are in the reciprocal axes of the conventional cell.", "The remaining notes are on the crystal's structure and ground state.", "r²SCAN+U can choose the wrong magnetic order, or give one to a crystal that really has none."], "caution": "The crystal's structure or ground state is in some doubt; see the notes after the results.", "structure": {"cell": {"a": 5.168, "b": 5.282, "c": 8.854, "alpha": 74.16, "beta": 90.03, "gamma": 61.13}, "sites": [["V", "1a", 0, 0, 0], ["V", "1a", 0.2292, 0.4534, 0.748], ["V", "1a", 0.4824, 0.9823, 0.5044], ["V", "1a", 0.7366, 0.5056, 0.2629], ["O", "1a", 0.1441, 0.2164, 0.9248], ["O", "1a", 0.2711, 0.2501, 0.6298], ["O", "1a", 0.6928, 0.7151, 0.3772], ["F", "1a", 0.1657, 0.2303, 0.3263], ["F", "1a", 0.1883, 0.7216, 0.8801], ["F", "1a", 0.2972, 0.7485, 0.5872], ["F", "1a", 0.3136, 0.7106, 0.1774], ["F", "1a", 0.6481, 0.2365, 0.8367], ["F", "1a", 0.6731, 0.2127, 0.4256], ["F", "1a", 0.7763, 0.2222, 0.1374], ["F", "1a", 0.801, 0.7342, 0.6811], ["F", "1a", 0.8101, 0.7375, 0.079]], "relaxed_in": "r²SCAN+U (U = 1 eV on V)", "starting_structure": "a calculated one from the Materials Project"}, "values": {"band_gap_eV": 2.61, "gap_type": "indirect", "valence_top_at": "zone-boundary point k = (0.5, 0.5, 0)", "conduction_bottom_at": "zone-boundary point k = (0, 0, 0.5)", "least_direct_gap_eV": 2.82, "least_direct_gap_at": "zone-boundary point k = (0.5, 0.5, 0)", "sizes_of_the_largest_moments_within_atomic_spheres_μB": {"V": 1.44, "O": 0.16}}, "ground_state": {"method": "r²SCAN+U", "program": "dft", "energy_above_hull_meV_per_atom": 1, "band_gap_eV": 1.36, "magnetic_order": "ferromagnetic", "kind_of_order_is_decided_in_this_method": false}, "notes_on_the_results": {"notes": ["Both edges belong to the majority spin.", "The remaining notes are on the crystal's structure and ground state.", "The magnetic order is undecided, since the lowest states are too close to rank with confidence."]}, "run_times": {"this_property": ["HSE06 single point with band energies (16 atoms, 32 k-points, bands at 3 k-points, spin-polarised): 81 s on 16 vCPUs (AMD EPYC)."]}}